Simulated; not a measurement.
{"formula": "Fr3LuF6", "space_group": "I4/m", "property": "refractive index and optical absorption", "method": {"name": "r²SCAN by independent particles, moved to HSE06's gap, without excitons, local fields, phonons or spin–orbit coupling", "program": "dft", "known_error": "In our tests on 54 crystals with direct gaps over 1.2 eV, it missed the refractive index measured below the gap by 3% on average, while Abbe numbers were about a quarter too high, and absorption near the edge was often only half the measured."}, "notes": ["r²SCAN puts lutetium's filled 4f level too high, so it may form the valence top here or mix into it, where a real crystal's doesn't.", "The onsets rest on HSE06's gap, which is too narrow in such halides, and leave out excitons, which lower a real edge and so take back part of that error. In our tests on five, that gap lay from 1.5 eV under the measured edge of absorption to 0.3 above it.", "The remaining notes are on the crystal's structure and ground state.", "Rough estimates, from structures that learned potentials relaxed, put some other structures of this formula higher, and DFT didn't calculate them.", "Nearly all the compounds of Fr from which the hull is built are copies of like elements' compounds, so a missing competing phase is likelier than usual.", "r²SCAN puts Lu's filled 4f levels above fluorine's 2p band, so a fluoride's gap can be too narrow in r²SCAN. In our tests two Lu fluorides' gaps lay 1.2 to 1.3 eV under those with Y in place of Lu, against 0.2 to 0.3 in HSE06.", "The gap of a halide in r²SCAN is typically 25 to 35% too narrow, by our tests.", "With spin–orbit coupling a gap in r²SCAN is usually too narrow, so it needn't be nearer the real one than the gap without."], "caution": "Some of these results are doubtful; see the notes after them.", "values": {"refractive_index_at_long_wavelengths": 1.51, "electronic_permittivity": 2.29, "refractive_index_at_589_nm": 1.52, "birefringence_at_long_wavelengths": 0.0, "birefringence_at_589_nm": 0.001, "abbe_number": 91, "onset_of_direct_absorption_at_1_per_μm_eV": 7.67, "onset_above_band_gap_eV": 0.43, "onset_of_direct_absorption_at_10_per_μm_eV": 9.57, "direct_absorption_at_589_nm_per_μm": 0, "efficiency_of_an_ideal_solar_cell_0.5_μm_thick_by_direct_absorption_percent": 0.0}, "structure": {"cell": {"a": 6.91, "c": 10.197}, "sites": [["Fr", "2a", 0, 0, 0], ["Fr", "4d", 0, 0.5, 0.25], ["Lu", "2b", 0, 0, 0.5], ["F", "4e", 0, 0, 0.2899], ["F", "8h", 0.2208, 0.3679, 0]], "relaxed_in": "r²SCAN", "starting_structure": "a guess, made by putting other elements into another crystal's structure, with its cell estimated from like compounds, by learned potentials and a fit to DFT's volumes"}, "ground_state": {"method": "r²SCAN", "program": "dft", "energy_above_hull_meV_per_atom": 0, "magnetic_order": "none"}, "notes_on_the_results": {"notes": ["Every transition is moved up by 2.00 eV, which makes the least direct gap 7.32 eV, as in HSE06. The band gap in HSE06 is 7.24 eV, and without phonons nothing is absorbed between the two.", "The transition across r²SCAN's least direct gap, at Γ, is weak: its Kane energy 2|p|²/m is 0.78 eV, as a mean over polarisations (0.65 across c and 1.0 along c). That is summed over the 3 transitions within about 0.03 eV of the lowest. The first transition at that point whose mean Kane energy is 1 eV or more lies 1.54 eV higher.", "Direct absorption that is under 1 per μm, but can still matter in a thick piece, begins at the least direct gap of 7.32 eV.", "Some polarisation reaches 1 per μm at 7.49 eV, and at 7.90 eV all of them do, a spread of 0.40 eV. By axis, it is first reached at 7.90 eV across c and 7.49 eV along c.", "Up to 14 eV, the mean ε₂, smoothed by 0.1 eV, has a peak of 2.5 at 12.4 eV.", "Spin–orbit coupling, which is left out, narrows the least direct gap by 0.32 eV, and may move the onsets by as much."]}, "run_times": {"this_property": ["HSE06 single point with band energies (10 atoms, 3×3×3 k-mesh, bands at 4 k-points): 15 s on 16 vCPUs (AMD EPYC).", "r²SCAN single point with independent-particle optics, 2 runs (10 atoms, 4×4×4 k-mesh): 15 s (1 k-point for the optics, 31 empty bands) and 2.1 min (50 empty bands, k·p interpolation between the k-points) on 4 vCPUs (AMD EPYC).", "Together these used 14 vCPU-minutes."]}}